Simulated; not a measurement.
{"formula": "MgTe", "space_group": "P4_2/mnm", "property": "band gap under pressure", "method": {"name": "r²SCAN+rVV10, from cells of slightly less and more volume with the shape and atoms relaxed, at 0 K", "program": "dft", "known_error": "In our tests of r²SCAN on nine mostly stiff crystals without moments, the gap's dE/d ln V was on average 1.0 eV from the measured one and its dE/dP 7 meV per GPa, though a soft crystal's error per GPa can be many times that."}, "notes": ["The slopes leave out spin–orbit coupling, which can change them.", "The remaining notes are on the crystal's structure and ground state.", "The gap in r²SCAN+rVV10 is typically 20 to 30% too narrow, by our tests.", "With spin–orbit coupling a gap in r²SCAN+rVV10 is usually too narrow, so it needn't be nearer the real one than the gap without."], "caution": "Some of these results are doubtful; see the notes after them.", "values": {"gap_slope_with_pressure_meV_per_GPa": 103, "gap_slope_with_log_volume_eV": -3.42, "least_direct_gap_slope_with_log_volume_eV": -3.42, "hydrostatic_bulk_modulus_GPa": 33.2}, "structure": {"cell": {"a": 7.739, "c": 4.643}, "sites": [["Mg", "4f", 0.1694, 0.1694, 0], ["Te", "4g", 0.1925, 0.8075, 0]], "relaxed_in": "r²SCAN+rVV10", "starting_structure": "a calculated one from the Alexandria database"}, "ground_state": {"method": "r²SCAN+rVV10", "program": "dft", "energy_above_hull_meV_per_atom": 38, "band_gap_eV": 3.06, "band_gap_with_spin_orbit_eV": 2.87, "magnetic_order": "none"}, "notes_on_the_results": {"notes": ["With 2% less and more volume (steps of 0.02 in ln V), and the shape and atoms relaxed, the pressure changes by +0.69 and −0.64 GPa, which is a bulk modulus of 33.2 GPa. Each 1% of volume changes a by 0.46% and c by 0.08%.", "The r²SCAN+rVV10 gap changes by +68 meV when squeezed and by −68 meV when stretched, so dE/d ln V is −3.42 eV and dE/dP is 102.9 meV per GPa.", "The gap stays direct, so the least direct gap has nearly the same slope.", "Its elastic constants didn't settle whether the structure is mechanically stable, and these results are for it with its symmetry kept.", "The remaining notes are on the crystal's structure and ground state.", "The crystal lies 38 meV per atom above another structure of this formula, a measured one (COD 1538744) in space group P6_3mc."]}, "run_times": {"this_property": ["r²SCAN+rVV10 relaxation in a fixed cell, 5 runs (8 atoms, 128 k-points): from 5 s (1 step) to 18 s (3 steps) on 16 vCPUs, summing to 43 s.", "r²SCAN+rVV10 single point with band energies, 3 runs (8 atoms, 45 k-points, bands at 31 k-points): 12 to 13 s each on 4 vCPUs (AMD EPYC), summing to 37 s.", "Together these used 14 vCPU-minutes."]}}